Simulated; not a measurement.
{"formula": "C12H16N2O5S", "space_group": "P-1", "property": "electric field gradients and quadrupole couplings", "method": {"name": "r²SCAN+rVV10", "program": "dft", "known_error": "In our tests on 74 crystals, 83 quadrupole couplings of various elements lay typically 10% from the measured ones, and within 25% four times in five, though small ones can be far off."}, "notes": ["The gradients are for atoms at rest. Vzz is the tensor's principal value of largest size. A coupling is the size of eQVzz/h, for the isotope's tabulated quadrupole moment Q (Stone, IAEA, INDC(NDS)-0833, 2021). A site's number counts its element's sites in the structure's order.", "Our tests had no ²H, and no ¹⁴N in a molecule. Where water or a CH₃, NH₃ or NH₄ group turns, a measured coupling is an average, and can be far smaller.", "The remaining notes are on the crystal's structure and ground state.", "In a crystal of molecules, the gap in r²SCAN+rVV10 was typically 35 to 45% narrower than by G₀W₀ in our tests."], "caution": "Some of these results are doubtful; see the notes after them.", "values": {"sites": {"C1": {"Vzz_1e21_V_per_m2": 3.38, "asymmetry": 0.07}, "C2": {"Vzz_1e21_V_per_m2": 2.97, "asymmetry": 0.19}, "C3": {"Vzz_1e21_V_per_m2": 3.59, "asymmetry": 0.75}, "C4": {"Vzz_1e21_V_per_m2": 2.5, "asymmetry": 0.52}, "C5": {"Vzz_1e21_V_per_m2": 3.92, "asymmetry": 0.49}, "C6": {"Vzz_1e21_V_per_m2": -2.31, "asymmetry": 0.53}, "C7": {"Vzz_1e21_V_per_m2": 3.21, "asymmetry": 0.2}, "C8": {"Vzz_1e21_V_per_m2": -0.53, "asymmetry": 0.71}, "C9": {"Vzz_1e21_V_per_m2": 3.36, "asymmetry": 0.06}, "C10": {"Vzz_1e21_V_per_m2": 0.7, "asymmetry": 0.43}, "C11": {"Vzz_1e21_V_per_m2": 3.12, "asymmetry": 0.19}, "C12": {"Vzz_1e21_V_per_m2": 0.78, "asymmetry": 1.0}, "H1": {"Vzz_1e21_V_per_m2": 2.89, "asymmetry": 0.04, "isotope": "2H", "quadrupole_coupling_size_MHz": 0.2, "highest_NQR_line_MHz": 0.152}, "H2": {"Vzz_1e21_V_per_m2": 2.83, "asymmetry": 0.04, "isotope": "2H", "quadrupole_coupling_size_MHz": 0.196, "highest_NQR_line_MHz": 0.149}, "H3": {"Vzz_1e21_V_per_m2": 3.08, "asymmetry": 0.17, "isotope": "2H", "quadrupole_coupling_size_MHz": 0.213, "highest_NQR_line_MHz": 0.169}, "H4": {"Vzz_1e21_V_per_m2": 2.88, "asymmetry": 0.16, "isotope": "2H", "quadrupole_coupling_size_MHz": 0.199, "highest_NQR_line_MHz": 0.157}, "H5": {"Vzz_1e21_V_per_m2": 2.7, "asymmetry": 0.06, "isotope": "2H", "quadrupole_coupling_size_MHz": 0.187, "highest_NQR_line_MHz": 0.143}, "H6": {"Vzz_1e21_V_per_m2": 1.92, "asymmetry": 0.17, "isotope": "2H", "quadrupole_coupling_size_MHz": 0.133, "highest_NQR_line_MHz": 0.105}, "H7": {"Vzz_1e21_V_per_m2": 2.72, "asymmetry": 0.02, "isotope": "2H", "quadrupole_coupling_size_MHz": 0.188, "highest_NQR_line_MHz": 0.142}, "H8": {"Vzz_1e21_V_per_m2": 2.7, "asymmetry": 0.03, "isotope": "2H", "quadrupole_coupling_size_MHz": 0.186, "highest_NQR_line_MHz": 0.141}, "H9": {"Vzz_1e21_V_per_m2": 3.3, "asymmetry": 0.14, "isotope": "2H", "quadrupole_coupling_size_MHz": 0.228, "highest_NQR_line_MHz": 0.179}, "H10": {"Vzz_1e21_V_per_m2": 2.66, "asymmetry": 0.05, "isotope": "2H", "quadrupole_coupling_size_MHz": 0.184, "highest_NQR_line_MHz": 0.14}, "H11": {"Vzz_1e21_V_per_m2": 2.77, "asymmetry": 0.02, "isotope": "2H", "quadrupole_coupling_size_MHz": 0.191, "highest_NQR_line_MHz": 0.145}, "H12": {"Vzz_1e21_V_per_m2": 2.91, "asymmetry": 0.05, "isotope": "2H", "quadrupole_coupling_size_MHz": 0.201, "highest_NQR_line_MHz": 0.153}, "H13": {"Vzz_1e21_V_per_m2": 2.75, "asymmetry": 0.04, "isotope": "2H", "quadrupole_coupling_size_MHz": 0.19, "highest_NQR_line_MHz": 0.145}, "H14": {"Vzz_1e21_V_per_m2": 2.82, "asymmetry": 0.07, "isotope": "2H", "quadrupole_coupling_size_MHz": 0.195, "highest_NQR_line_MHz": 0.15}, "H15": {"Vzz_1e21_V_per_m2": 2.73, "asymmetry": 0.04, "isotope": "2H", "quadrupole_coupling_size_MHz": 0.189, "highest_NQR_line_MHz": 0.144}, "H16": {"Vzz_1e21_V_per_m2": 2.68, "asymmetry": 0.03, "isotope": "2H", "quadrupole_coupling_size_MHz": 0.186, "highest_NQR_line_MHz": 0.14}, "O1": {"Vzz_1e21_V_per_m2": -14.8, "asymmetry": 0.16, "isotope": "17O", "quadrupole_coupling_size_MHz": 9.14, "highest_NQR_line_MHz": 2.73}, "O2": {"Vzz_1e21_V_per_m2": -11.5, "asymmetry": 0.96, "isotope": "17O", "quadrupole_coupling_size_MHz": 7.13, "highest_NQR_line_MHz": 1.9}, "O3": {"Vzz_1e21_V_per_m2": 11.8, "asymmetry": 0.19, "isotope": "17O", "quadrupole_coupling_size_MHz": 7.27, "highest_NQR_line_MHz": 2.17}, "O4": {"Vzz_1e21_V_per_m2": 12.2, "asymmetry": 0.11, "isotope": "17O", "quadrupole_coupling_size_MHz": 7.54, "highest_NQR_line_MHz": 2.26}, "O5": {"Vzz_1e21_V_per_m2": 12.0, "asymmetry": 0.2, "isotope": "17O", "quadrupole_coupling_size_MHz": 7.4, "highest_NQR_line_MHz": 2.2}, "N1": {"Vzz_1e21_V_per_m2": -6.36, "asymmetry": 0.35, "Vzz_axis": "at 85° to the line to its nearest atom, an H", "isotope": "14N", "quadrupole_coupling_size_MHz": 3.14, "highest_NQR_line_MHz": 2.63}, "N2": {"Vzz_1e21_V_per_m2": -8.09, "asymmetry": 0.52, "Vzz_axis": "at 72° to the line to its nearest atom, an H", "isotope": "14N", "quadrupole_coupling_size_MHz": 4.0, "highest_NQR_line_MHz": 3.52}, "S": {"Vzz_1e21_V_per_m2": 2.29, "asymmetry": 0.24, "isotope": "33S", "quadrupole_coupling_size_MHz": 3.84, "highest_NQR_line_MHz": 1.94}}}, "structure": {"cell": {"a": 7.909, "b": 9.192, "c": 10.525, "alpha": 113.65, "beta": 105.85, "gamma": 93.99}, "sites": [["C", "2i", 0.0644, 0.2858, 0.4568], ["C", "2i", 0.1012, 0.2381, 0.5691], ["C", "2i", 0.133, 0.4688, 0.3487], ["C", "2i", 0.1799, 0.4154, 0.4677], ["C", "2i", 0.2037, 0.8106, 0.1699], ["C", "2i", 0.2549, 0.3198, 0.6913], ["C", "2i", 0.2386, 0.9695, 0.0336], ["C", "2i", 0.3009, 0.1196, 0.1795], ["C", "2i", 0.3343, 0.4948, 0.59], ["C", "2i", 0.3218, 0.9458, 0.3126], ["C", "2i", 0.3727, 0.4472, 0.7023], ["C", "2i", 0.4227, 0.0831, 0.2982], ["H", "2i", 0.0112, 0.1397, 0.5635], ["H", "2i", 0.0547, 0.7757, 0.6392], ["H", "2i", 0.0884, 0.7326, 0.9534], ["H", "2i", 0.0986, 0.3911, 0.9338], ["H", "2i", 0.1374, 0.988, 0.9506], ["H", "2i", 0.2046, 0.6283, 0.2882], ["H", "2i", 0.1833, 0.1577, 0.2087], ["H", "2i", 0.2325, 0.9919, 0.3766], ["H", "2i", 0.3089, 0.5111, 0.0112], ["H", "2i", 0.3511, 0.9398, -0.0077], ["H", "2i", 0.3693, 0.2177, 0.1666], ["H", "2i", 0.4236, 0.594, 0.5966], ["H", "2i", 0.4126, 0.8911, 0.3704], ["H", "2i", 0.4926, 0.5088, 0.7973], ["H", "2i", 0.4699, 0.1898, 0.4045], ["H", "2i", 0.4585, 0.9518, 0.7307], ["O", "2i", -0.0033, 0.4024, 0.2417], ["O", "2i", 0.1393, 0.6788, 0.1661], ["O", "2i", 0.1869, 0.1102, 0.7869], ["O", "2i", 0.2492, 0.5932, 0.3705], ["O", "2i", 0.4906, 0.2901, 0.9012], ["N", "2i", 0.1614, 0.8311, 0.0487], ["N", "2i", 0.2349, 0.3964, 0.9664], ["S", "2i", 0.2978, 0.2671, 0.8399]], "relaxed_in": "r²SCAN+rVV10", "starting_structure": "a measured one from the Crystallography Open Database"}, "ground_state": {"method": "r²SCAN+rVV10", "program": "dft", "energy_above_hull_meV_per_atom": 167, "magnetic_order": "none"}, "notes_on_the_results": {"notes": ["By Löwdin's projections, N1's p orbital along the axis of Vzz holds 1.56 electrons, and the two across it 1.24 each on average; N2's p orbital along the axis of Vzz holds 1.76 electrons, and the two across it 1.30 each on average. These counts move charge from anions to cations, so they compare only between sites with like neighbours, and to about 0.03 electron. In our tests such counts followed large changes of a gradient, but not always those of about 10%.", "Where the asymmetry is near 1, Vzz's sign and axis say little.", "The remaining notes are on the crystal's structure and ground state.", "Its volume ends 6% smaller than in the measured structure from which it began. The calculation leaves out thermal and zero-point expansion."]}, "run_times": {"this_property": ["r²SCAN+rVV10 single point with electric field gradients (72 atoms, 80 k-points): 31 s on 16 vCPUs (AMD EPYC).", "r²SCAN+rVV10 single point (72 atoms, 80 k-points): 50 s on 16 vCPUs (AMD EPYC).", "Together these used 22 vCPU-minutes."]}}